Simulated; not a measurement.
{"formula": "Lu3Mg2CrS8", "space_group": "R-3m", "property": "orbital make-up of the electronic states", "method": {"name": "r²SCAN, with Löwdin's projections of the states", "program": "our DFT code", "known_error": "In our tests on 61 crystals, our DFT code and VASP agreed within 0.05 eV on a centre and 1 point on a share nine times in ten, but another choice of orbitals often changes a share by 10 to 60% of itself, and typically moves a centre by 0.1 eV, or by 0.3 for an early metal's d and 0.7 for a metal's p."}, "notes": ["Our DFT code projects the states on free atoms' orbitals, made orthogonal by Löwdin's method, and our own script averages over energy, so counts and shares are approximate.", "A shell's centre is the mean energy of the middle 80% of its filled states, over all its element's atoms, and its marks are the means around their 10% and 90% points. Its count includes its share of the bonds, so a formally empty shell has one too.", "The shares of the highest filled and the lowest empty state are means over any states that are degenerate with them. Those within 0.3 eV can differ, since a flatter band nearby can outweigh that state.", "The rest of the states lies in shells that aren't named, such as most elements' outer s, or in no orbital, as between the atoms. Most metals' empty p shells aren't projected on, so their neighbours' counts and shares take in part of that weight.", "The d shell of Lu is wide enough to take in part of the neighbours' states, so its weight in the filled states can be too high.", "r²SCAN puts Lu's filled 4f levels too high, so their centre is too shallow.", "These states are calculated without spin–orbit coupling, which would split Lu 4f.", "The remaining notes are on the crystal's structure and ground state.", "r²SCAN can choose the wrong magnetic order, or give one to a crystal that really has none."], "caution": "The crystal's structure or ground state is in some doubt; see the notes after the results.", "values": {"filled_shells": {"Lu 5d": {"electrons_per_atom": 1.9, "centre_eV": null, "lower_mark_eV": null, "upper_mark_eV": -1.2}, "Lu 4f": {"electrons_per_atom": 14.0, "centre_eV": -3.53, "lower_mark_eV": -3.6, "upper_mark_eV": -3.4}, "Cr 3d": {"electrons_per_atom": 4.6, "centre_eV": -1.79, "lower_mark_eV": -4.0, "upper_mark_eV": -0.5}, "S 3p": {"electrons_per_atom": 4.9, "centre_eV": -2.03, "lower_mark_eV": -3.7, "upper_mark_eV": -0.6}}, "shares_within_0.3_eV_of_the_valence_band_top_percent": {"S 3p": 86, "Cr 3d": 8, "Lu 5d": 2, "Lu 4f": 2, "the rest": 2}, "shares_within_0.3_eV_of_the_conduction_band_bottom_percent": {"Cr 3d": 55, "S 3p": 28, "Lu 5d": 4, "the rest": 13}, "shares_of_the_highest_filled_state_percent": {"S 3p": 88, "Cr 3d": 8, "Lu 4f": 2, "the rest": 1}, "shares_of_the_lowest_empty_state_percent": {"Cr 3d": 57, "S 3p": 23, "Lu 5d": 4, "the rest": 15}}, "structure": {"cell": {"a": 7.644, "c": 18.498}, "sites": [["Lu", "9d", 0.5, 0, 0.5], ["Mg", "6c", 0, 0, 0.3744], ["Cr", "3a", 0, 0, 0], ["S", "6c", 0, 0, 0.2442], ["S", "18h", 0.1531, 0.8469, 0.079]], "relaxed_in": "r²SCAN", "starting_structure": "a calculated one from the Materials Project"}, "ground_state": {"method": "r²SCAN", "program": "our DFT code", "energy_above_hull_meV_per_atom": 38, "magnetic_order": "antiferromagnetic"}, "notes_on_the_results": {"notes": ["Part of Lu 5d lies far down, among the s bands, which pull its lower mark down to −11.8 eV, and can pull its centre too, which comes out at −3.88 eV, so neither is given as a value.", "Energies are from the valence-band top, and states are counted down to −12 eV, or −17 for Lu 5d, Cr 3d and S 3p. A shell may have gaps between its marks, so its centre is a mean and needn't be a level. Weight in a distant band can pull a mark far out, and the centre too.", "The remaining notes are on the crystal's structure and ground state.", "Without a U, the gap in r²SCAN of a compound with moments on an open d shell can be several times too narrow."]}, "run_times": {"this_property": ["Our DFT code, r²SCAN single point with density of states (28 atoms, 4×4×4 k-mesh, 9×9×9 k-mesh for the density of states, spin-polarised): 2.4 min on 16 vCPUs (Intel Xeon)."]}}